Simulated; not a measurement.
{"material": "amorphous La₇₇Lu₂₃ oxide", "nominal_atomic_percent": {"La": 30.8, "Lu": 9.2, "O": 60.0}, "how_its_cells_were_made": "The learned potential PET-MAD-S 1.6 cooled 6 melts of about 100 atoms (starting temperature 4100 to 4500 K) at 89 to 98 K/ps, with its pressure corrected to DFT's, to 45% of their starting temperature, and then to 300 K in a few ps. VASP, in r²SCAN+rVV10 without spin, then relaxed each glass's atoms and volume at 0 K. Springs kept the hot anions from pairing. So fast a quench leaves more disorder than a real glass has, and the composition may really crystallise or unmix.", "cell": "Number 5 of 5. One cell's values scatter about the glass's.", "atoms_in_the_cell": {"La": 31, "Lu": 9, "O": 60}, "structure": {"method": "A learned potential's quench, last relaxed in r²SCAN+rVV10 by our DFT code.", "cubic_cell_side_angstrom": 11.993, "positions_angstrom": {"La": [[0.64, 3.88, 1.63], [4.08, 9.1, 3.36], [8.64, 9.45, 2.14], [4.3, 3.62, 7.79], [5.9, 0.66, 1.91], [5.79, 9.69, 11.7], [7.12, 7.58, 4.89], [11.82, 7.3, 0.59], [8.04, 0.26, 10.78], [10.86, 10.53, 9.57], [10.41, 3.14, 10.12], [11.2, 0.69, 0.86], [11.97, 10.26, 3.65], [9.46, 1.21, 3.99], [4.33, 7.9, 7.39], [9.01, 4.17, 1.73], [5.99, 11.13, 5.99], [10.41, 6.77, 4.09], [11.89, 4.09, 6.88], [6.11, 2.81, 4.7], [3.27, 5.2, 4.32], [2.56, 11.31, 0.77], [1.49, 5.24, 10.03], [7.85, 4.96, 7.53], [6.13, 6.09, 1.96], [2.68, 1.37, 4.02], [10.38, 6.8, 9.19], [1.45, 1.27, 9.51], [2.06, 9.16, 10.08], [3.89, 2.92, 11.68], [5.73, 6.3, 10.25]], "Lu": [[11.4, 0.66, 6.81], [2.11, 10.79, 6.59], [8.24, 1.38, 7.4], [7.72, 8.9, 8.75], [0.99, 7.39, 6.46], [3.27, 6.89, 0.57], [7.12, 3.28, 10.94], [9.68, 9.8, 6.23], [4.77, 11.97, 9.15]], "O": [[11.05, 5.51, 2.09], [1.37, 0.73, 5.84], [9.89, 8.85, 8.17], [8.75, 6.21, 5.87], [10.75, 2.5, 2.29], [7.33, 5.04, 0.1], [4.02, 11.26, 7.36], [5.45, 5.85, 7.74], [2.09, 8.75, 0.54], [10.05, 2.24, 6.08], [7.36, 11.16, 0.87], [0.64, 11.3, 8.15], [5.67, 8.7, 9.37], [2.05, 3.47, 3.29], [8.92, 8.98, 4.33], [6.67, 3.01, 6.9], [7.93, 6.78, 9.19], [2.25, 10.14, 4.53], [1.0, 0.07, 2.34], [7.63, 0.69, 5.44], [8.96, 2.61, 11.93], [3.74, 1.74, 9.38], [4.61, 10.6, 1.6], [4.99, 0.57, 4.17], [6.49, 8.5, 2.79], [3.72, 6.93, 2.68], [10.91, 8.53, 2.31], [8.34, 9.98, 10.47], [5.64, 5.1, 4.06], [7.63, 2.46, 2.89], [5.11, 8.94, 5.41], [0.24, 5.72, 5.25], [1.17, 2.81, 11.34], [9.67, 11.67, 7.74], [3.89, 10.8, 10.68], [7.52, 9.41, 6.68], [5.35, 7.6, 0.21], [2.0, 3.8, 8.33], [1.52, 5.74, 0.49], [5.37, 4.01, 9.93], [2.16, 8.86, 7.67], [3.13, 6.97, 10.23], [10.28, 0.53, 10.7], [4.36, 4.96, 0.47], [11.18, 5.36, 10.91], [10.09, 4.62, 8.27], [11.51, 8.66, 5.5], [3.89, 3.12, 5.47], [11.83, 8.4, 10.45], [10.03, 11.42, 2.34], [6.76, 0.06, 8.46], [8.33, 6.26, 2.89], [10.69, 11.44, 5.15], [2.94, 6.7, 6.0], [8.26, 2.62, 9.25], [11.68, 2.15, 8.4], [6.02, 1.59, 11.6], [0.9, 11.42, 11.09], [3.7, 1.4, 1.45], [0.4, 6.22, 8.12]]}}, "density": {"method": "The volume that VASP's r²SCAN+rVV10 gave after the learned potential's quench.", "known_error": "It was 4% from the measured density (root mean square) in 45 oxide glasses and dense films.", "g_per_cm3": 6.58}, "thermal_conductivity": {"method": "Calculated by the harmonic theory of Allen and Feldman, in r²SCAN+rVV10 without spin, by our plane-wave PAW DFT code. That relaxed the cell's atoms again at its volume, to 0.003 eV/Å, and found its force constants by perturbation theory, at 500 eV and Γ. They were interpolated to 4×4×4 wavevectors, with the long-ranged forces of the Born charges. A mode's diffusivity sums its couplings to the others by the heat flux, and we gave that sum's delta function a Gaussian's standard deviation of 0.79 meV, which is four spacings of the lower half of the modes. The modes have Bose–Einstein statistics, and the structure is frozen at every temperature. Anharmonicity, the long free paths of sound waves, any electrons' heat and a film's interfaces are left out.", "known_error": "It usually reads low, and it failed its check on films. For about 55 bulk oxide glasses at room temperature, it gave a median 0.8 of the measured value, and 0.65 to 1.1 for eight in ten. About a quarter of those were measured as diffusivities, which we multiplied by our own heat capacities. For 19 oxide and nitride films the median was 0.8 too, but that range was 0.5 to 1.6, and it predicted the changes between one laboratory's films no better than assuming none. In–Zn and In–Ga–Zn oxides read 0.45 to 0.75, and no oxide of Hf or Zr could be checked. Other temperatures are nearly unchecked, and the cold values can be much lower still, as Si₃N₄'s was at 100 K.", "at_300_k_w_per_m_k": 0.698, "along_x_y_and_z_at_300_k_w_per_m_k": [0.761, 0.665, 0.667], "by_temperature_w_per_m_k": {"100 K": 0.431, "150 K": 0.549, "200 K": 0.622, "250 K": 0.668, "300 K": 0.698, "400 K": 0.732, "500 K": 0.75, "600 K": 0.76}}, "dielectric_response": {"method": "Perturbation theory in r²SCAN+rVV10 by our DFT code, on a shifted 2×2×2 mesh, with the ions' part from the harmonic modes at Γ. One soft mode can dominate that part in a cell.", "known_error": "These weren't themselves checked against measurements. In 356 oxide cells both constants were a median 2% above those of a method in VASP, whose static constant erred by about 25% against measured oxides. That one was 1.6 to 1.8 times too high for five of nine films with much La or Zr, and only 0.4 to 0.6 of the four highest measured constants, those of Nb₂O₅, SrTa₂O₆, LaLuO₃ and a bismuth borate.", "electronic_dielectric_constant": 4.13, "static_dielectric_constant": 22.8, "mean_born_charges_e": {"La": 4.01, "Lu": 3.47, "O": -2.59}}, "notes_on_the_results": {"remarks": ["One melt gave no relaxation. The relaxation stalled."]}, "run_times": ["r²SCAN+rVV10 relaxation, perturbation theory with a field and Allen–Feldman sums in our DFT code (100 atoms): 957 s on 16 vCPUs (AMD EPYC)."]}